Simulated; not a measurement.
{"formula": "YAgMgF6", "space_group": "P4_2nm", "property": "refractive index and optical absorption", "method": {"name": "r²SCAN by independent particles, moved to HSE06's gap, without excitons, local fields, phonons or spin–orbit coupling", "program": "dft", "known_error": "In our tests on 54 crystals with direct gaps over 1.2 eV, it missed the refractive index measured below the gap by 3% on average, while Abbe numbers were about a quarter too high, and absorption near the edge was often only half the measured."}, "notes": ["The onsets rest on HSE06's gap, which is too narrow in such halides, and leave out excitons, which lower a real edge and so take back part of that error. In our tests on five, that gap lay from 1.5 eV under the measured edge of absorption to 0.3 above it.", "The remaining notes are on the crystal's structure and ground state.", "r²SCAN puts Cu's and Ag's filled d levels too high, so such a compound's gap is typically 1 to 2 eV too narrow, and can close."], "caution": "Some of these results are doubtful; see the notes after them.", "structure": {"cell": {"a": 5.111, "c": 10.054}, "sites": [["Ag", "2a", 0, 0, 0], ["Y", "2a", 0, 0, 0.3283], ["Mg", "2a", 0, 0, 0.6669], ["F", "4c", 0.1736, 0.1736, 0.5092], ["F", "4c", 0.2011, 0.2011, 0.8031], ["F", "4c", 0.2267, 0.2267, 0.1856]], "relaxed_in": "r²SCAN", "starting_structure": "a calculated one from the Alexandria database"}, "values": {"refractive_index_at_long_wavelengths": 1.48, "electronic_permittivity": 2.2, "refractive_index_at_589_nm": 1.49, "refractive_index_at_589_nm_by_polarisation": {"across c": 1.48, "along c": 1.51}, "birefringence_at_long_wavelengths": 0.025, "birefringence_at_589_nm": 0.026, "abbe_number": 78, "onset_of_direct_absorption_at_1_per_μm_eV": 5.87, "onset_above_band_gap_eV": 0.94, "onset_of_direct_absorption_at_10_per_μm_eV": 8.28, "direct_absorption_at_589_nm_per_μm": 0, "efficiency_of_an_ideal_solar_cell_0.5_μm_thick_by_direct_absorption_percent": 0.0}, "ground_state": {"method": "r²SCAN", "program": "dft", "energy_above_hull_meV_per_atom": 92, "magnetic_order": "none"}, "notes_on_the_results": {"notes": ["Every transition is moved up by 1.57 eV, which makes the least direct gap 5.16 eV, as in HSE06. The band gap in HSE06 is 4.93 eV, and without phonons nothing is absorbed between the two.", "The transition across r²SCAN's least direct gap, at Γ, is forbidden or nearly so: its Kane energy 2|p|²/m is under 0.01 eV. The first transition at that point whose mean Kane energy is 1 eV or more lies 2.88 eV higher.", "Direct absorption that is under 1 per μm, but can still matter in a thick piece, begins at the least direct gap of 5.16 eV.", "The polarisations' onsets lie close together: their spread, from where one reaches 1 per μm to where all do, is 0.01 eV.", "Up to 12 eV, the mean ε₂, smoothed, has peaks of 1.3 at 8.9 eV, 1.5 at 10.1 eV and 2.0 at 11.2 eV.", "Spin–orbit coupling, which is left out, narrows the band gap by 0.06 eV, and may move the onsets by as much."]}, "run_times": {"this_property": ["HSE06 single point with band energies (18 atoms, 18 k-points, bands at 4 k-points): 18 s on 16 vCPUs (AMD EPYC).", "r²SCAN single point with independent-particle optics, 2 runs (18 atoms, 64 k-points): 25 s (1 k-point for the optics, 42 empty bands) and 4.7 min (66 empty bands) on 4 vCPUs (AMD EPYC).", "Together these used 25 vCPU-minutes."]}}